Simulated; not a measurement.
{"property": "migration barrier, by several methods", "host": "BeO", "host_structure": "wurtzite", "defect": "interstitial H", "charge": -1, "unpaired_electrons": 0, "definition": "The highest point of the lowest path that was found on which the guest can travel without end in at least one direction, counted from the defect's lowest form (a form is a relaxed local minimum), at a fixed charge and spin. As for diffusion in equilibrium, the path needn't pass through that form, though a guest that starts there has to get out of it first. The guest may take a host atom's site while that atom stays beside it (within 3.3 Å for the lowest form, unless the path has a lower one, and about 4.6 Å on the way, or 0.3 Å more in the larger cell). It leaves out the energy to form the defect, and any trapping at others. That path is r²SCAN's, for travel within the (0 0 1) plane. A rough first look in r²SCAN tried the charges +1 and −1. This one was taken as the lowest of those over part of the gap. It needn't be the stable one at a given Fermi level.", "in_every_method": "The structures are r²SCAN's, in fixed supercells on the host's r²SCAN lattice, and the other methods' values are at those. A method shares the doubts of those that it builds on. There is no zero-point, thermal or spin–orbit term, and the two functionals have no added dispersion term. The values are for supercells with no spin polarisation, and a state with opposite moments on two parts of the defect can be lower. A charged cell has a uniform background, and no correction, which would nearly cancel in a barrier.", "check_against_measurements": "The only measured barriers of interstitials in oxides were of H, Li and He in TiO₂, SnO₂ and In₂O₃. The methods agreed far better with each other than with those. The search can miss a lower form or path, which no later method would mend, and a measured barrier can include trapping or be along a harder direction.", "methods": [{"method": "r²SCAN", "program": "dft", "how": "Plane-wave PAW DFT, on the host's r²SCAN lattice, with the supercell fixed and all atoms free. Forms were relaxed from many starts and joined by climbing-image elastic bands, in r²SCAN at 420 eV, in 144 sites with one mean-value k-point. The search then went on from its low forms and hops in 432 sites with the Γ point. In all it took 35 relaxations and 16 bands in r²SCAN. r²SCAN's barrier is from single points on the deciding structures, at 520 eV with one mean-value k-point. Those runs were made earlier, and aren't among the times below.", "known_error": "It missed 5 measured barriers in oxides by 0.42 eV on average (at worst 1.16 too low).", "barrier_eV": 1.37}, {"method": "HSE06", "program": "dft", "how": "r²SCAN's value, plus the change from r²SCAN to HSE06 in self-consistent single points, in 144 sites at 520 eV with one mean-value k-point.", "known_error": "It missed 5 measured barriers in oxides by 0.44 eV on average (at worst 1.17 too low).", "barrier_eV": 1.32}, {"method": "RPA+ on r²SCAN's orbitals", "program": "dft", "how": "r²SCAN's value, plus the change from r²SCAN to exact exchange with random-phase correlation and a local short-range correction, evaluated once on r²SCAN's orbitals. That is for the whole cell of 144 sites at 500 eV, without the cores' correlation, at the one k-point (½, ½, 0).", "known_error": "It missed 5 measured barriers in oxides by 0.47 eV on average (at worst 1.16 too low). Another k-point moved its change by up to 0.24 eV in a test with a small gap, and by 0.03 or less in four others.", "barrier_eV": 1.39, "each_run_with_its_scf": ["18.7 minutes on 32 vCPUs, with 25 GiB", "16.3 minutes on 32 vCPUs, with 25 GiB"]}, {"method": "RPA+ on HSE06's orbitals", "program": "dft", "how": "HSE06's value, plus the change from HSE06 to exact exchange with random-phase correlation and a local short-range correction, evaluated once on HSE06's orbitals. That is for the whole cell of 144 sites at 500 eV, without the cores' correlation, at the one k-point (½, ½, 0).", "known_error": "It missed 5 measured barriers in oxides by 0.47 eV on average (at worst 1.16 too low). Other k-points moved its change by up to 0.05 eV in five hops in Si and Ge.", "barrier_eV": 1.4, "each_run_with_its_scf": ["20.6 minutes on 32 vCPUs, with 31 GiB", "19.9 minutes on 32 vCPUs, with 31 GiB"]}, {"method": "CCSD(T) embedded in RPA+", "program": "dft", "how": "The value in RPA+ on HSE06's orbitals, plus the change when coupled cluster with singles, doubles and perturbative triples replaces it for 58 electrons on and around 1 H, 7 Be and 7 O, in the same cell and at the same k-point. It keeps about 8 to 11 virtual natural orbitals for each occupied one, with an MP2 correction for more. The rest of the crystal stays in RPA+.", "known_error": "It missed 5 measured barriers in oxides by 0.46 eV on average (at worst 1.13 too low). A larger region or more virtual orbitals moved it by up to 0.03 eV in five simple closed-shell hops.", "barrier_eV": 1.42, "each_run_with_its_scf_and_rpa": ["56.5 minutes on 32 vCPUs, with 42 GiB", "53.5 minutes on 32 vCPUs, with 40 GiB"]}], "warnings_in_those_runs": {"correlation_precision": "With these settings, the correlated method runs partly below double precision."}, "structures": {"about": "r²SCAN's places in the smaller cell, in Å, of the atoms near the change, at the minimum and then at the saddle, where like atoms are paired by nearness. The saddle needn't lie beside the minimum, so the arrows needn't show a single hop, and an atom's periodic image may be nearer to the guest than the place that is shown. A star marks CCSD(T)'s region.", "unit_cell_ang": [[2.69, 0.0, 0.0], [-1.345, 2.33, 0.0], [0.0, 0.0, 4.37]], "supercell_ang": [[0.0, 9.319, 0.0], [-8.071, -4.66, 0.0], [0.0, 0.0, 13.109]], "atoms": ["H* 0.00 0.00 0.00 → 0.57 1.22 0.32", "Be* 0.00 1.35 -0.47 → 0.13 1.48 -0.84", "Be* -1.17 -0.68 -0.47 → -1.32 -0.76 -0.51", "Be* 1.17 -0.68 -0.47 → 1.37 -0.77 -0.55", "Be* 1.34 0.78 1.69 → 1.22 0.85 1.55", "O* 0.00 1.60 1.22 → -0.17 1.65 1.90", "O* 1.45 0.84 -1.15 → 1.50 0.68 -1.32", "O* 1.39 -0.80 1.22 → 1.34 -0.78 1.11", "O* -1.39 -0.80 1.22 → -1.36 -0.75 1.14", "O* -1.45 0.84 -1.15 → -1.33 0.77 -1.11", "O* 0.00 -1.68 -1.15 → 0.01 -1.55 -1.07", "O* 2.69 1.55 1.13 → 2.69 1.56 1.11", "Be* -1.34 0.77 1.69 → -1.44 0.77 1.81", "Be* 0.00 -1.55 1.69 → 0.00 -1.53 1.67", "Be* 2.72 1.57 -0.54 → 2.69 1.53 -0.55", "O 0.00 3.09 -1.04 → 0.02 3.09 -1.11", "Be 0.00 3.12 1.68 → -0.04 3.18 1.81", "Be 1.34 3.85 -0.52 → 1.34 3.85 -0.51", "O 1.35 3.89 1.14 → 1.32 3.88 1.14", "Be 2.69 3.11 1.66 → 2.67 3.10 1.67", "O 2.71 3.12 -1.06 → 2.69 3.09 -1.07", "Be -1.37 0.79 -2.74 → -1.35 0.76 -2.74", "Be 1.37 0.79 -2.74 → 1.41 0.74 -2.86", "Be 0.00 -1.58 -2.74 → 0.01 -1.56 -2.72", "Be -2.72 1.57 -0.54 → -2.66 1.54 -0.51", "Be 0.00 -3.14 -0.54 → 0.01 -3.11 -0.51", "O 1.35 0.78 3.35 → 1.39 0.75 3.38", "O -2.67 -1.55 -1.04 → -2.68 -1.55 -1.05", "O 2.67 -1.55 -1.04 → 2.71 -1.58 -1.06"]}, "run_times": ["r²SCAN single point, in the DFT code, 2 runs (145 atoms): 9 s each on 16 vCPUs (AMD EPYC).", "HSE06 single point, in the DFT code, 2 runs (145 atoms): 27 to 28 s each on 16 vCPUs (AMD EPYC).", "RPA+ single point on r²SCAN's orbitals, in the DFT code, 2 runs (145 atoms): 977 to 1,124 s each on 32 vCPUs (AMD EPYC).", "RPA+ single point on HSE06's orbitals, in the DFT code, 2 runs (145 atoms): 1,198 to 1,235 s each on 32 vCPUs (AMD EPYC).", "CCSD(T) within RPA+ single point on HSE06's orbitals, in the DFT code, 2 runs (145 atoms): 3,213 to 3,392 s each on 32 vCPUs (AMD EPYC)."]}